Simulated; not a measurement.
{"formula": "LaZn6Ga2", "space_group": "P4/mmm", "property": "electric field gradients and quadrupole couplings", "method": {"name": "r²SCAN", "program": "dft", "known_error": "In our tests on 74 crystals, 83 quadrupole couplings of various elements lay typically 10% from the measured ones, and within 25% four times in five, though small ones can be far off."}, "notes": ["The gradients are for atoms at rest. Vzz is the tensor's principal value of largest size. A coupling is the size of eQVzz/h, for the isotope's tabulated quadrupole moment Q (Stone, IAEA, INDC(NDS)-0833, 2021). A site's number counts its element's sites in the structure's order."], "caution": "Some of these results are doubtful; see the notes after them.", "values": {"sites": {"La": {"Vzz_1e21_V_per_m2": 5.17, "asymmetry": 0.0, "isotope": "139La", "quadrupole_coupling_size_MHz": 25.8, "highest_NQR_line_MHz": 5.52}, "Zn1": {"Vzz_1e21_V_per_m2": -1.61, "asymmetry": 0.0, "isotope": "67Zn", "quadrupole_coupling_size_MHz": 4.75, "highest_NQR_line_MHz": 1.43}, "Zn2": {"Vzz_1e21_V_per_m2": 0.13, "asymmetry": 0.0, "isotope": "67Zn", "quadrupole_coupling_size_MHz": 0.389, "highest_NQR_line_MHz": 0.117}, "Zn3": {"Vzz_1e21_V_per_m2": 2.1, "asymmetry": 0.21, "isotope": "67Zn", "quadrupole_coupling_size_MHz": 6.2, "highest_NQR_line_MHz": 1.84}, "Ga": {"Vzz_1e21_V_per_m2": 4.79, "asymmetry": 0.0, "Vzz_axis": "along c (towards a neighbouring Ga)", "isotope": "69Ga", "quadrupole_coupling_size_MHz": 19.8, "highest_NQR_line_MHz": 9.91}}}, "structure": {"cell": {"a": 4.191, "c": 8.779}, "sites": [["La", "1a", 0, 0, 0], ["Zn", "1b", 0, 0, 0.5], ["Zn", "1d", 0.5, 0.5, 0.5], ["Zn", "4i", 0, 0.5, 0.308], ["Ga", "2h", 0.5, 0.5, 0.1456]], "relaxed_in": "r²SCAN", "starting_structure": "a calculated one from the Alexandria database"}, "ground_state": {"method": "r²SCAN", "program": "dft", "energy_above_hull_meV_per_atom": 63, "magnetic_order": "none"}, "notes_on_the_results": {"notes": ["By Löwdin's projections, Ga's p orbital along the axis of Vzz holds 0.93 electrons, and the two across it 1.03 each on average. These counts move charge from anions to cations, so they compare only between sites with like neighbours, and to about 0.03 electron. In our tests an imbalance of under 0.2 electron followed the gradient poorly.", "At La, Zn1, Zn2 and Zn3, a coarser mesh of k-points may change the gradient by up to a quarter, or by 0.04 × 10²¹ V/m² where it is small."]}, "run_times": {"this_property": ["r²SCAN single point with electric field gradients (9 atoms, 2,560 k-points): 17 s on 16 vCPUs (AMD EPYC).", "r²SCAN single point with electric field gradients (9 atoms, 1,210 k-points): 23 s on 4 vCPUs (AMD EPYC).", "r²SCAN single point (9 atoms, 576 k-points): 29 s on 4 vCPUs (AMD EPYC).", "Together these used 8.0 vCPU-minutes."]}}